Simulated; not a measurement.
{"step": "Al(acac)I* → AlI* + acac*", "abbreviations": {"acac": "acetylacetonate, C5H7O2"}, "face": "θ-CuAl₂(101)", "about": "Part of a network of reactions for the thermal atomic layer deposition of CuAl2 on itself. The slab was cut from the crystal at rev-vdW-DF2's lattice (a = 6.044, c = 4.870 Å), and is 6.3 Å thick, with its lowest 42% of atoms held and Al and Cu outermost. In rev-vdW-DF2 its surface energy is 20% above that of the lowest face that was tried, (001), at chemical potentials midway between those of the film's equilibria with its two neighbouring solids. In rev-vdW-DF2's tests of this slab with Cl, CO and an adatom, a finer k-mesh than the energies' moved an energy of adsorption by up to 0.03 eV (2.5%), a wider cell (where the site was the same) by 0.01 eV (1.1%), and more held layers by 0.11 eV (10.4%), where the percentages are of those energies' mean size. By rev-vdW-DF2's static energies this ending would take up more Al even at the film's Al-poor limit, so a lone fragment here binds to a face that would probably be partly covered. The film is taken to be this form of the crystal, though it may grow in another, or be amorphous.", "method": "Plane-wave PAW DFT in our DFT code. rev-vdW-DF2 made the structures and vibrations, from starts that learned potentials proposed, and r²SCAN+rVV10, optB88-vdW and RPBE are single points on those structures. optB88-vdW is close kin to rev-vdW-DF2, so their agreement shows little, and RPBE has no dispersion, so it binds large fragments too weakly. A star marks what is adsorbed. Each fragment is alone in its cell on a clean face, where a film that grows is crowded and rough. Energies are electronic, with no zero-point energy unless they say so. The slab is Al48Cu24, with its lowest 30 atoms held, in a cell of 1.41 nm² by 25 Å, with a dipole correction. Its k-mesh is 2×2 shifted for structures and 3×3 shifted for energies, which are extrapolated from a Gaussian smearing of 0.2 eV. Each energy had a search for lower electronic states. rev-vdW-DF2's also tested for a magnet, and the other methods have spin only where it found one. Wavenumbers are with the slab held still, so by the reduced mass the stretch of a bond to one of its atoms is too low, by up to about half where that atom is much the lighter. Reactants and products are each at their lowest found, and apart, from runs that aren't among those timed here. Atoms count as bonded within 1.22 times the sum of their covalent radii plus 0.1 Å, and hollows of different stacking aren't told apart.", "search": "The learned potential PET-MAD began 32 scans, and refined the lowest, which it also tried at 24 other places. Another learned potential climbed from 32 copies of the lowest tops. DFT tried 2 of the lowest paths, and a lower one may exist. Moves between sites and conformers are taken to be faster than the step. One calculator jumped between all these structures, which is the likely cause of any warning on its trajectory's energy.", "known_errors": ["Against 15 barriers of small molecules on Ru, Rh, Ir and NiAl, derived from measurements (three are those of functionals that match molecular beams, one of them RPBE), the mean absolute error was 0.41 eV (46% of the mean size) in rev-vdW-DF2, 0.50 (55%) in r²SCAN+rVV10, 0.35 (39%) in optB88-vdW and 0.16 (18%) in RPBE. On average rev-vdW-DF2 put the 7 from the gas 0.56 eV (77%) too low, the 5 splittings on the surface 0.29 eV (31%) too low and the 3 recombinations 0.28 eV (22%) too high. In rev-vdW-DF2, 29 differences between them of over 0.2 eV (0.87 on average) were 58% off, and 86% had the right sign. So rev-vdW-DF2 missed our pass mark (0.2 eV and 25%, with differences under 50% off and 85% right in sign). RPBE met it. Trends between faces are barely tested. No measured case had a halogen, a precursor or a large ligand, or was on Mo or a silicide.", "In all 26 whole reactions that were checked against tabulated enthalpies (of metal halides, carbonyls and RuO₄), all four methods put the way from the gaseous precursor to the film too far uphill, by a mean 1.6 to 1.9 eV a molecule (47% to 57% of the mean size). Their spread doesn't show this error, and how it's shared among the steps is unknown.", "A random 162 steps were searched again on PET-MAD alone, about three times as hard and from another seed. In rev-vdW-DF2 its top was over 0.1 eV lower (about 14% of a typical barrier) in 24, and that much higher in 11. Only 10 of the lower ones were converged saddles that lead to the products, and those were at most 0.5 eV lower.", "As a test of the program alone, VASP made r²SCAN+rVV10 single points on the same structures for 1099 steps of smaller fragments without spin. Its barriers differed from our DFT code's by a mean 0.004 eV (0.6% of their mean size), and by at most 0.03."], "outcome": "The top is a saddle that was converged on DFT's forces, with a negative curvature along its mode. DFT relaxations from its two sides gave the structures before and after it. Those could stop at 0.05 eV/Å, so either may be a shelf and no true minimum.", "top_above_the_reactants_eV": {"rev-vdW-DF2": 1.22, "r²SCAN+rVV10": 1.27, "optB88-vdW": 1.29, "RPBE": 0.83, "range": "0.46 eV, 40% of their mean size (0.07 eV without RPBE)"}, "reaction_energy_eV": {"rev-vdW-DF2": 0.69, "r²SCAN+rVV10": 0.71, "optB88-vdW": 0.82, "RPBE": 0.06, "range": "0.76 eV, 133% of their mean size (0.13 eV without RPBE)", "signs": "agree"}, "rates": {"about": "By transition-state theory, at kT/h over the highest in free energy of the top and the two sides, with no tunnelling, diffusion or count of equivalent paths. Where two fragments meet, a constant is per site, and is to be multiplied by both coverages. The adsorbate's atoms vibrate harmonically on a rigid slab, with imaginary modes and those under 50 cm⁻¹ raised to that, which understates the entropy of what is loosely bound.", "°C": [200, 300, 400], "forward": {"rev-vdW-DF2_zero_point_change_to_the_top_eV": -0.04, "rev-vdW-DF2_prefactor_over_the_top_at_300_°C_per_s": "4.6e+14", "log10_rate_constant_per_s": {"rev-vdW-DF2": [1.9, 4.2, 5.8], "r²SCAN+rVV10": [1.4, 3.8, 5.5], "optB88-vdW": [1.2, 3.6, 5.3], "RPBE": [6.1, 7.7, 8.8], "range": [4.9, 4.1, 3.5], "range_without_RPBE": [0.7, 0.6, 0.5]}}, "backward": {"rev-vdW-DF2_zero_point_change_to_the_top_eV": -0.03, "rev-vdW-DF2_prefactor_over_the_top_at_300_°C_per_s": "3.9e+12", "log10_rate_constant_per_s": {"rev-vdW-DF2": [7.1, 8.1, 8.8], "r²SCAN+rVV10": [6.8, 7.8, 8.6], "optB88-vdW": [7.8, 8.6, 9.2], "RPBE": [4.6, 6.0, 7.0], "range": [3.2, 2.6, 2.2], "range_without_RPBE": [1.0, 0.8, 0.6]}}}, "in_rev-vdW-DF2": {"apart": {"Al(acac)I*": "Al to 2 Al and 1 Cu; O to 1 Al (×2); C to 1 Al", "AlI*": "Al to 5 Al and 1 Cu", "acac*": "O to 1 Al (×2)"}, "along_the_path": {"before": {"eV_against_the_top_on_the_structures_mesh": -0.6, "parting_Al1–O7_Å": 1.92, "bonded": "Al to 2 Al and 1 Cu; O to 1 Al (×2)"}, "top": {"eV_against_the_top_on_the_structures_mesh": 0.0, "parting_Al1–O7_Å": 2.61, "bonded": "Al to 2 Al and 1 Cu; O to 1 Al (×2)"}, "after": {"eV_against_the_top_on_the_structures_mesh": -0.44, "parting_Al1–O7_Å": 4.96, "bonded": "Al to 5 Al and 1 Cu; O to 1 Al (×2)"}}, "at_the_top": {"bonds_to_the_slab_Å": {"Al1–Cu(s)": [2.35], "Al1–Al(s)": [2.68, 2.95], "O7–Al(s)": [1.86], "O15–Al(s)": [1.81]}, "own_bonds_Å": {"C2–C6": 1.49, "C6–O7": 1.31, "C6–C8": 1.4, "C8–C10": 1.41, "C10–C11": 1.5, "C10–O15": 1.29, "Al1–I16": 2.52}, "bader_charge_e": -0.75, "bader_charges_e": {"Al1": 1.08, "C2": 0.01, "C6": 0.67, "O7": -1.38, "C8": -0.01, "C10": 0.74, "C11": 0.01, "O15": -1.37, "I16": -0.71}, "work_function_eV": {"clean": 4.6, "with_it": 3.97}, "d_band_centre_of_the_bonded_atoms_when_clean_eV": -3.3, "largest_move_of_a_slab_atom_Å": 0.32, "wavenumbers_cm-1": "103i 18 29 45 64 68 87 98 115 126 128 150 162 170 212 312 354 399 463 484 507 608 621 798 925 941 994 1003 1012 1016 1187 1257 1329 1341 1346 1401 1406 1415 1426 1465 1528 2868 2918 2963 2983 3047 3054 3108", "structure_Å": "Al1 0.00 0.00 1.45; C2 1.95 -3.70 3.21; H3 2.05 -4.49 2.44; H4 2.55 -3.97 4.09; H5 0.88 -3.67 3.49; C6 2.36 -2.39 2.62; O7 1.67 -2.00 1.57; C8 3.38 -1.63 3.18; H9 3.82 -2.02 4.10; C10 3.93 -0.44 2.69; C11 5.05 0.25 3.41; H12 4.79 1.30 3.58; H13 5.95 0.24 2.76; H14 5.30 -0.23 4.37; O15 3.54 0.10 1.59; I16 0.25 0.63 3.88; Al(s) 1.09 0.50 -0.94; Cu(s) -0.99 -1.16 -0.34; Al(s) -2.36 0.98 -0.02; Al(s) 0.90 -2.70 0.04; Al(s) 3.66 0.99 0.02"}}, "run_times": ["a search for a fragment's poses with the learned potential PET-MAD (88 atoms): 738 s on 16 vCPUs (AMD EPYC).", "a search for a step's saddles with the learned potential PET-MAD (88 atoms): 1,476 s on 16 vCPUs (AMD EPYC).", "rev-vdW-DF2 search for a saddle and its ends in our DFT code, with the learned potential PET-MAD choosing the steps (88 atoms): 1,581 s on 16 vCPUs (Intel Xeon).", "rev-vdW-DF2 relaxation of a slab in our DFT code (72 atoms): 53 s on 16 vCPUs (Intel Xeon).", "rev-vdW-DF2 single point on a slab in our DFT code, with a search for lower electronic states, 3 runs (72 to 88 atoms): 18 to 352 s each on 16 vCPUs (AMD EPYC, Intel Xeon).", "r²SCAN+rVV10 single point on a slab in our DFT code, with a search for lower electronic states, 2 runs (72 to 88 atoms): 209 to 322 s each on 16 vCPUs (AMD EPYC, Intel Xeon).", "optB88-vdW single point on a slab in our DFT code, with a search for lower electronic states, 2 runs (72 to 88 atoms): 32 to 99 s each on 16 vCPUs (Intel Xeon).", "RPBE single point on a slab in our DFT code, with a search for lower electronic states, 2 runs (72 to 88 atoms): 27 to 40 s each on 16 vCPUs (AMD EPYC).", "searches for saddles and their ends with a learned potential, and not DFT (88 atoms): 34 s on one shared H100.", "rev-vdW-DF2 force constants of an adsorbate by finite differences in our DFT code, 3 runs (88 atoms): 652 to 1,878 s each on 16 vCPUs (Intel Xeon)."]}